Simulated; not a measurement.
{"formula": "BaAl3Ge", "space_group": "I4mm", "property": "plasma frequency and Fermi velocity", "method": {"name": "r²SCAN", "program": "The DFT code and BoltzTraP2 26.3.1", "known_error": "In our tests on 28 metals, its plasma frequencies missed the measured ones by 13% in the median and were mostly too high, most of all in the magnets Fe and FeSn, at 1.7 and 2.6 times the measured."}, "notes": ["BoltzTraP2 interpolated the bands from 399 irreducible k-points. The sums over the Fermi surface are at 300 K, without spin–orbit coupling. The plasma frequency is Drude's, unscreened. All electrons are taken to have one mean free path λ, which isn't calculated. Correlations that make electrons heavier are left out."], "structure": {"cell": {"a": 4.597, "c": 10.909}, "sites": [["Ba", "2a", 0, 0, 0], ["Al", "2a", 0, 0, 0.3719], ["Al", "4b", 0, 0.5, 0.2472], ["Ge", "2a", 0, 0, 0.6182]], "relaxed_in": "r²SCAN", "starting_structure": "a calculated one from the Alexandria database"}, "values": {"plasma_frequency_eV": 4.28, "rms_fermi_velocity_1e5_m_per_s": 6.09, "resistivity_times_mean_free_path_1e-16_ohm_m2": 18.6, "lowest_plasma_frequency_eV": 3.1, "highest_plasma_frequency_eV": 4.77, "resistivity_times_mean_free_path_along_best_axis_1e-16_ohm_m2": 16.0, "resistivity_times_mean_free_path_along_worst_axis_1e-16_ohm_m2": 27.7}, "ground_state": {"method": "r²SCAN", "program": "dft", "energy_above_hull_meV_per_atom": 62, "magnetic_order": "none"}, "notes_on_the_results": {"notes": ["The plasma frequency is 4.77 eV in the ab plane and 3.10 along c, with a root mean square of 4.28. On their own k-mesh, these sums have 0.44 states per eV and atom at the Fermi level.", "The resistivity times λ is 16.0 × 10⁻¹⁶ Ω m² in the ab plane and 27.7 along c, with a harmonic mean of 18.6."]}, "run_times": {"this_property": ["r²SCAN single point with band energies, 4 runs (5 atoms, 400 k-points): from 9 s (bands at 66 k-points) to 22 s (bands at 320 k-points) on 4 vCPUs, summing to 65 s.", "r²SCAN single point with band energies (5 atoms, 400 k-points, bands at 399 k-points): 7 s on 16 vCPUs (AMD EPYC).", "BoltzTraP2, band interpolation and Boltzmann transport, 3 runs (5 atoms, 4 bands): from 10 s (66 irreducible k-points) to 11 s (399 irreducible k-points) on 4 vCPUs (AMD EPYC), summing to 31 s.", "Together these used 8.3 vCPU-minutes."]}}